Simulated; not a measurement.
{"formula": "CsPbCl3", "space_group": "Pm-3m", "property": "band gap", "method": {"name": "HSE06, without phonons or spin–orbit coupling, but for the values that name the coupling", "program": "dft", "known_error": "In our tests on 56 compounds of Tl, Pb or Bi, HSE06 without spin–orbit coupling missed the measured gap by 0.5 eV on average, and was usually too wide."}, "notes": ["The change that spin–orbit coupling makes to the gap is from HSE06 made self-consistent with it.", "If this is a halide perovskite, its gap with the coupling is far too narrow: in our tests by 0.5 eV with germanium, and in static cubic cells by 1.1 to 2.1 with tin and 1.5 with lead.", "The remaining notes are on the crystal's structure and ground state.", "A real form can lie above another if it is made at high pressure or temperature. DFT can also misrank two forms, as r²SCAN puts rutile above anatase, and hcp Co above bcc."], "caution": "The crystal's structure or ground state is in some doubt; see the notes after the results.", "structure": {"cell": {"a": 5.627}, "sites": [["Cs", "1a", 0, 0, 0], ["Pb", "1b", 0.5, 0.5, 0.5], ["Cl", "3c", 0, 0.5, 0.5]], "relaxed_in": "r²SCAN+rVV10", "starting_structure": "a calculated one from the Materials Project"}, "values": {"band_gap_eV": 2.65, "gap_type": "direct", "valence_top_at": "R", "conduction_bottom_at": "R", "least_direct_gap_eV": 2.65, "band_gap_with_spin_orbit_eV": 1.36, "least_direct_gap_with_spin_orbit_eV": 1.36}, "ground_state": {"method": "r²SCAN+rVV10", "program": "dft", "energy_above_hull_meV_per_atom": 27, "band_gap_eV": 2.31, "band_gap_with_spin_orbit_eV": 1.04, "magnetic_order": "none"}, "notes_on_the_results": {"notes": ["The remaining notes are on the crystal's structure and ground state.", "Another structure of this formula, one built by analogy with a form of CsPbBr₃, in space group Pnma, lies 17 meV per atom below the crystal."]}, "run_times": {"this_property": ["HSE06 single point (5 atoms, 54 k-points): 7 s on 16 vCPUs (AMD EPYC).", "HSE06 single point with band energies (5 atoms, 3×3×3 k-mesh, bands at 1 k-point): 5 s on 16 vCPUs (AMD EPYC).", "HSE06+SOC single point with band energies (5 atoms, 3×3×3 k-mesh, bands at 1 k-point): 34 s on 16 vCPUs (AMD EPYC).", "Together these used 12 vCPU-minutes."]}}